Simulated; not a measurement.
{"formula": "Sr4Ta2O9", "space_group": "P6_3/m", "property": "point defect", "of": {"defect": "F on O's site", "site": ["O", "12i", 0.0823, 0.3506, 0.6029]}, "method": {"name": "r²SCAN supercell at one k-point, searched from several starting structures in PBEsol, corrected for its size, and set against HSE06's band edges", "program": "VASP 6.6.1, with our DFT code for the band edges and the permittivity, and pydefect 0.10.1 for the correction"}, "notes": ["Charges from +1 to −1 were calculated, in a supercell of 90 atoms whose images lie 10.2 Å apart. There, at one mean-value k-point, away from Γ, VASP relaxed twelve defect structures with PBEsol, and then, with r²SCAN, the best at each charge that the defect held. A relaxation stops, often at its first step in the second functional, once it is predicted to gain under 4 meV more in the first or 8 meV in the second, and that gain is counted. One that runs out of steps may have up to 50 meV left. The size correction (after Kumagai and Oba) uses a static permittivity of 15 to 24 by axis. Of two sites it is on the one that is lowest at a charge of +1, by 0.05 eV in PBEsol. Its other charges were started only there, and on another site its levels may differ.", "The remaining notes are on the crystal's structure and ground state.", "In a wide-gap oxide of Ti, V, Nb, Ta, Mo or W, the gap in r²SCAN is typically 0 to 15% below the measured edge of absorption, by our tests."], "caution": "Some of these results are doubtful; see the notes after them.", "values": {"host_band_gap_eV": 5.89, "stable_charges": [1, 0, -1], "transition_levels": [{"charges": "+1/0", "above_valence_band_eV": 4.71, "below_conduction_band_eV": 1.18}, {"charges": "0/-1", "above_valence_band_eV": 4.97, "below_conduction_band_eV": 0.92}], "formation_energy_with_fermi_level_at_valence_band_top_eV": {"+1": -3.12, "0": 1.59, "-1": 6.56}, "formation_energy_with_fermi_level_in_mid_gap_eV": -0.18, "growth_for_these_energies": {"favours_the_defect": "most", "chemical_potentials_from_elements_at_0_K_eV": {"F": -5.81, "O": -4.96}, "in_equilibrium_with": ["elemental Ta", "solid Sr₆Ta₂O₁₁ (structure by analogy)", "solid Sr₅Ta₄O₁₅ from the Materials Project", "solid SrF₂ from the Materials Project"]}, "unpaired_electrons": {"+1": 0, "0": 1, "-1": 0}, "capture_of_a_carrier": {"charge_before": 0, "captures": "hole", "zero_phonon_line_eV": 4.71, "relaxation_energy_eV": 1.34, "mean_phonon_energy_meV": 63, "huang_rhys_factor": 21.3, "classical_barrier_to_nonradiative_capture_eV": 2.12, "emission_peak_if_radiative_eV": 3.37, "emission_width_at_300_K_eV": 0.75}}, "structure": {"cell": {"a": 5.885, "c": 15.69}, "sites": [["Sr", "2a", 0, 0, 0.25], ["Sr", "2b", 0, 0, 0], ["Sr", "4f", "1/3", "2/3", 0.1375], ["Ta", "4f", "1/3", "2/3", 0.6548], ["O", "6h", 0.4495, 0.04, 0.25], ["O", "12i", 0.0823, 0.3506, 0.6029]], "relaxed_in": "r²SCAN", "starting_structure": "a calculated one from the Alexandria database"}, "ground_state": {"method": "r²SCAN", "program": "our DFT code", "energy_above_hull_meV_per_atom": 7, "magnetic_order": "none"}, "notes_on_the_results": {"notes": ["Aligned by the mean electrostatic potential, HSE06's valence-band top lies 0.75 eV below r²SCAN's, and its conduction-band bottom 0.26 eV above r²SCAN's, whose gap is 4.88 eV with the supercell's settings. These values leave out spin–orbit coupling, which narrows the ground state's gap by 0.03 eV. Unless it is said below, a deep level stays put while those edges move, so its depth changes by that edge's shift.", "At a charge of +1, it has 1 Ta at 2.09 Å and 2 Sr at 2.46 to 2.53 Å, where O had 1 Ta at 1.89 Å and 2 Sr at 2.46 Å. At a charge of 0, with one unpaired electron and 77% of the atoms' spin on two Ta, it has 1 Ta at 2.14 Å and 2 Sr at 2.48 Å, where O had 1 Ta at 1.89 Å and 2 Sr at 2.46 Å, and lies 0.3 Å off the site. At a charge of −1, it has 3 Sr at 2.41 Å, 1 Ta at 2.44 Å and 4 O at 2.64 to 2.85 Å, where O had 1 Ta at 1.89 Å, 2 Sr at 2.46 Å and 2 O at 2.78 to 2.87 Å, and lies 0.9 Å off the site, and one O atom has moved 1.7 Å towards the defect's site.", "At a charge of 0 the defect can capture a hole from the valence-band top, which frees 4.71 eV. The atoms then move, by 3.5 amu^½ Å in mass-weighted distance, and give 1.34 eV to phonons, so the emission peaks at 3.37 eV. Of that relaxation, 0.27 eV is the correction for the cell's size, mostly for the ions' polarisation beyond it. The motion and its forces are only those within the cell. By the forces that set off that motion, the phonons' mean energy is 63 meV, and so the Huang–Rhys factor is 21. That makes the band 0.68 eV wide at half its height in the cold, and 0.75 eV at 300 K. The two states' parabolas cross 2.1 eV up, which is the classical barrier to capture without light. Any error in HSE06's gap passes into these energies. Stiff modes rule the phonons' mean energy, so the Huang–Rhys factor is a lower bound. The hole is taken from its band's edge, though by this method it first traps itself in this crystal, by 0.87 eV, which would lower the zero-phonon line by as much. In our tests in GaN, this method's emission peaks were 0.15 to 0.9 eV too low.", "F₂ and O₂ are taken as no richer than at 1000 K and 1 bar, and all else is at 0 K. With the Fermi level less than 3.12 eV above the valence-band top its energy is below zero, so it would form until it had pushed the Fermi level back.", "By this method, the last electron at a charge of −1 is bound hardly more deeply, if at all, than one that traps itself in the perfect crystal, which gains 0.85 eV with its self-interaction avoided. So it may belong or pass to the host, and that charge may not be stable. Only the nearest neighbours are listed, so longer bonds may be left out. In such a compound of Ta, HSE06's gap may be too wide as well as too narrow, and the levels' depths err with it. The edges' error also passes into the formation energies of charged states, and of those with a shallow or localised carrier.", "The remaining notes are on the crystal's structure and ground state.", "The crystal lies 7 meV per atom above another structure of this formula, one from Alexandria in space group P2_1/c."], "on_the_method": {"known_error": "Twenty donors' levels were 0.15 eV from measured ones on average, but the seven deeper than 0.1 eV were 0.4 off and the worst 1.4; formation energies were 0.5 eV off for Schottky and Frenkel pairs, nearly all in halides, and a like calculation of neutral oxygen vacancies was 0.8 eV off."}}, "run_times": {"this_property": ["Our DFT code, HSE06 single point with band energies (30 atoms, 32 k-points, bands at 2 k-points): 2.7 min on 16 vCPUs (AMD EPYC).", "Our DFT code, r²SCAN single point with band energies (30 atoms, 50 k-points, bands at 4 k-points): 17 s on 4 vCPUs (AMD EPYC).", "Our DFT code, r²SCAN DFPT Γ-point phonons, permittivity and Born charges with their ground state (30 atoms, 32 k-points, further k-points of its own for the field's response): 62 s on 16 vCPUs (AMD EPYC).", "pydefect, finite-size charge corrections, 13 runs: 2 to 3 s each on 4 vCPUs (AMD EPYC), summing to 30 s.", "Its runs, timed or not, include those on the perfect crystal, and any on an element, but not those behind its hull of competing phases."]}}